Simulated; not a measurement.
{"formula": "Ba2NdMoO6", "space_group": "C2/m", "property": "magnetic ordering temperature, exchange couplings and magnons", "method": {"name": "r²SCAN+U (U = 2.7 eV on Mo) fit to collinear orders' energies, with a classical Monte Carlo", "program": "Our DFT code and UppASD 6.0.2", "known_error": "On oxides and fluorides with a U it was mostly too low, and came within a quarter of the measured ordering temperature for 7 of 9 in our first test but only 1 of 11 in a second, where it gave 0.1 to 2 times the measured one, and it was far too high for a ferromagnetic iodide."}, "notes": ["The couplings are from the energies of collinear orders, with the relaxed crystal held. 15 runs were made, in cells of up to 40 atoms. The k-meshes have 32 to 72 points.", "The Curie–Weiss temperature is much rougher than an ordering temperature, and can have the wrong sign where couplings compete.", "A coupling's neighbours are the number of such pairs that an atom of its first site has, on average.", "With the same couplings, quantum spins S would have mean-field and Curie–Weiss temperatures (S + 1)/S times as large as these classical ones.", "With a U the couplings and magnons may still be too strong. Classical spins order too low, which can hide that in the temperature.", "The remaining notes are on the crystal's structure and ground state.", "A measured crystal that otherwise matches it is reported with a distortion to a lower symmetry, which the calculated one lacks.", "Nd is calculated as trivalent, with its 4f electrons held in the core, so their moment and levels are left out. Its PAW file is pslibrary's, regenerated with an added f projector that was set by agreement with VASP.", "The gap in r²SCAN+U may be too narrow, but a U on Mo or W can also open a gap in a crystal that is really a metal.", "r²SCAN+U can choose the wrong magnetic order, or give one to a crystal that really has none.", "A U can give moments to a compound with one d electron that really has none, as it does the metal SrVO₃, and VO₂, whose ions really pair.", "With a U, an order of the d orbitals can distort a crystal far more than it really does."], "caution": "Some of these results are doubtful; see the notes after them.", "values": {"neel_temperature_without_4f_moments_K": 28, "mean_field_temperature_without_4f_moments_K": 49, "curie_weiss_temperature_without_4f_moments_K": -46, "model_keeps_the_order": true, "magnon_bandwidth_meV": 27, "fastest_magnon_speed_km_per_s": 17, "mean_spins_with_what_they_induce_μB": {"Mo": 1.0}, "chief_couplings": [{"pair": "Mo–Mo", "distance_Å": 6.0, "neighbours": 2, "spins": "opposed", "J_meV": -0.1}, {"pair": "Mo–Mo", "distance_Å": 6.0, "neighbours": 2, "spins": "opposed", "J_meV": 0.05}, {"pair": "Mo–Mo", "distance_Å": 6.05, "neighbours": 4, "spins": "parallel", "J_meV": 0.26}, {"pair": "Mo–Mo", "distance_Å": 6.1, "neighbours": 4, "spins": "opposed", "J_meV": -3.03}, {"pair": "Mo–Mo", "distance_Å": 8.41, "neighbours": 2, "spins": "parallel", "J_meV": -0.17}, {"pair": "Mo–Mo", "distance_Å": 8.56, "neighbours": 2, "spins": "parallel", "J_meV": -0.15}]}, "structure": {"cell": {"a": 8.408, "b": 8.701, "c": 5.994, "beta": 134.44}, "sites": [["Ba", "4g", 0, 0.2523, 0], ["Nd", "2c", 0, 0, 0.5], ["Mo", "2d", 0, 0.5, 0.5], ["O", "4h", 0, 0.2675, 0.5], ["O", "4i", 0.2328, 0, 0.4121], ["O", "4i", 0.3131, 0, 0.037]], "relaxed_in": "r²SCAN+U (U = 2.7 eV on Mo)", "starting_structure": "a calculated one from the Materials Project"}, "measured": ["The measured magnetic order is antiferromagnetic, with both Nd and Mo moments ordered, at low temperature (quoted by Collins and Cussen, Journal of Solid State Chemistry, 2013). The calculation holds the 4f electrons of Nd in the core, and so leaves out their moments.", "The measured Néel temperature is 15 ± 1 K (quoted by Collins and Cussen, Journal of Solid State Chemistry, 2013). The calculation holds the 4f electrons of Nd in the core, and so leaves out their moments.", "A real order can be non-collinear, or repeat over a longer distance than any of the few arrangements that are calculated."], "ground_state": {"method": "r²SCAN+U", "program": "our DFT code", "energy_above_hull_meV_per_atom": 5, "magnetic_order_without_4f_moments": "antiferromagnetic"}, "notes_on_the_results": {"notes": ["They are fitted to E = −Σ J e·e over pairs of unit vectors, so a positive J favours parallel spins. There are 6 couplings, out to 8.6 Å, which take in those of longer bonds. The fit misses the energies by 0.02 meV per spin, where those energies span 13 meV per spin. The 4f spins of Nd are left out, since those electrons are held in the core. So these results are for the other spins alone. In the real crystal the 4f spins couple to those, which can change the order, its temperature and its magnons, most where the other spins' own couplings are weak.", "All of one atom's couplings add up to: Mo +12.6 meV. In such a sum each counts as positive where it favours this order. In the model, parallel spins lie 12 meV per spin above this order, with the structure held.", "Cooled in UppASD, the model ends in a spiral or canted state, 0.01 meV per spin below this order. That gain is only 0.1% of the cooled state's energy. In that state the Mo–Mo pairs at 6.05 Å that are parallel in this order have a mean cosine of +0.84, and the Mo–Mo pairs at 8.41 Å that are parallel in this order have a mean cosine of +0.42. That is so near to this order that it counts as the same.", "The magnons are from linear spin-wave theory without anisotropy. The long waves' speed in the slowest direction couldn't be settled.", "The remaining notes are on the crystal's structure and ground state.", "The crystal's relaxation began in space group I4/m with 10 atoms in the primitive cell, and didn't keep that symmetry."]}, "run_times": {"this_property": ["Our DFT code, r²SCAN+U single point, 15 runs (spin-polarised): from 12 s (20 atoms, 72 k-points) to 53 s (40 atoms, 32 k-points) on 16 vCPUs (AMD EPYC), summing to 8.7 min.", "UppASD, classical Heisenberg Monte Carlo temperature scan with the model's ground state and spin waves (2 spins and 16 couplings per cell, supercells of some thousands of spins): 57 s on 16 vCPUs (AMD EPYC).", "Together these used 2.6 vCPU-hours."]}}